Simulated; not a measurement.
{"formula": "Y2FePdC", "space_group": "P4/mmm", "property": "electric field gradients and quadrupole couplings", "method": {"name": "r²SCAN", "program": "our DFT code", "known_error": "In our tests on 74 crystals, none a known magnet or with a U, 83 quadrupole couplings lay typically 10% from the measured ones, but small ones can be far off, and in four salts with nearly degenerate d orbitals Fe's Mössbauer splittings were mostly 1.6 to 3 times too large."}, "notes": ["The gradients are for atoms at rest. Vzz is the tensor's principal value of largest size. A coupling is the size of eQVzz/h, for the isotope's tabulated quadrupole moment Q (Stone, IAEA, INDC(NDS)-0833, 2021).", "The gradient at Pd is what is left of large parts that cancel. In our repeats of gradients over 0.3 × 10²¹ V/m² that passed our other checks, our DFT code's and VASP's sizes differed by over a quarter at 3 of 36 sites of Pd and 12 of 55 of Pt.", "The gradients are those of the magnetic state, whose order, uneven filling of the orbitals or slight distortion can give a site a gradient or an asymmetry that the structure's symmetry forbids. Where it makes a site's atoms differ, the largest is given. An NQR line leaves out the hyperfine field of that order, which would split it.", "The remaining notes are on the crystal's structure and ground state.", "r²SCAN puts the magnetic metals Cr, Fe and Co too low in energy beside many of their compounds, so one that has been made can seem unstable, most of all where that element is among its competing phases.", "r²SCAN can give a metal moments that are too large, or that the real one lacks, and can choose the wrong order."], "caution": "Some of these results are doubtful; see the notes after them.", "values": {"sites": {"Y": {"Vzz_1e21_V_per_m2": -17.3, "asymmetry": 0.07}, "Fe": {"Vzz_1e21_V_per_m2": -13.9, "asymmetry": 0.0}, "Pd": {"Vzz_1e21_V_per_m2": 4.27, "asymmetry": 0.0, "Vzz_axis": "along c", "isotope": "105Pd", "quadrupole_coupling_size_MHz": 68.1, "highest_NQR_line_MHz": 20.4}, "C": {"Vzz_1e21_V_per_m2": -2.25, "asymmetry": 0.0}}}, "structure": {"cell": {"a": 4.959, "c": 3.69}, "sites": [["Y", "2e", 0, 0.5, 0.5], ["Fe", "1a", 0, 0, 0], ["Pd", "1c", 0.5, 0.5, 0], ["C", "1b", 0, 0, 0.5]], "relaxed_in": "r²SCAN", "starting_structure": "a calculated one from the Alexandria database"}, "ground_state": {"method": "r²SCAN", "program": "our DFT code", "energy_above_hull_meV_per_atom": 40, "magnetic_order": "antiferromagnetic"}, "notes_on_the_results": {"notes": ["By Löwdin's projections, Pd's d orbitals hold 9.37 electrons, and dxy + dx²−y² − (dxz + dyz)/2 − dz² is +0.03, with z along the axis of Vzz. These counts move charge from anions to cations, so they compare only between sites with like neighbours, and to about 0.03 electron. A positive imbalance makes Vzz more positive, but uneven p orbitals, which aren't counted, often outweigh it.", "At Y, Fe and C, a coarser mesh of k-points may change the gradient by up to a quarter, or by 0.04 × 10²¹ V/m² where it is small."]}, "run_times": {"this_property": ["Our DFT code, r²SCAN single point with electric field gradients, 2 runs (10 atoms, spin-polarised): 23 s (972 k-points) and 45 s (2,268 k-points) on 16 vCPUs (AMD EPYC).", "Our DFT code, r²SCAN single point (10 atoms, 490 k-points, spin-polarised): 21 s on 16 vCPUs (AMD EPYC).", "Together these used 24 vCPU-minutes."]}}